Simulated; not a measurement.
{"formula": "TiPO4", "space_group": "C2/c", "property": "orbital make-up of the electronic states", "method": {"name": "r²SCAN+U (U = 1.4 eV on Ti), with Löwdin's projections of the states", "program": "our DFT code", "known_error": "In our tests on eleven compounds of Cr to Ni, VASP's U, which acts on other orbitals than our DFT code's, gave the d states 1 to 9 points more of the valence edge, in one made the lowest empty state another band's, and moved the d states' centre up by up to 0.4 eV and the anion's p down by up to 0.6 in the five where those were compared, while another choice of orbitals often changes a share by 10 to 60% of itself."}, "notes": ["Our DFT code projects the states on free atoms' orbitals, made orthogonal by Löwdin's method, and our own script averages over energy, so counts and shares are approximate.", "A shell's centre is the mean energy of the middle 80% of its filled states, over all its element's atoms, and its marks are the means around their 10% and 90% points. Its count includes its share of the bonds, so a formally empty shell has one too.", "What a shell has below the lowest energy that is counted, as in the 2s bands of N, O and F, is left out, so its count can be short.", "Energies are from the valence-band top, and states are counted down to −12 eV. A shell may have gaps between its marks, so its centre is a mean and needn't be a level. Weight in a distant band can pull a mark far out, and the centre too.", "The U lowers the filled states of the shell that it acts on and raises the empty ones, so these figures depend on its size.", "The shares of the highest filled and the lowest empty state are means over any states that are degenerate with them. Those within 0.3 eV can differ, since a flatter band nearby can outweigh that state.", "The rest of the states lies in shells that aren't named, such as most elements' outer s, or in no orbital, as between the atoms. Most metals' empty p shells aren't projected on, so their neighbours' counts and shares take in part of that weight.", "The remaining notes are on the crystal's structure and ground state.", "The crystal's structure is within 0.1 Å of space group R-3c.", "r²SCAN+U can choose the wrong magnetic order, or give one to a crystal that really has none.", "A U can give moments to a compound with one d electron that really has none, as it does the metal SrVO₃, and VO₂, whose ions really pair.", "With a U, an order of the d orbitals can distort a crystal far more than it really does."], "caution": "The crystal's structure or ground state is in some doubt; see the notes after the results.", "values": {"filled_shells": {"Ti 3d": {"electrons_per_atom": 2.1, "centre_eV": -3.95, "lower_mark_eV": -8.9, "upper_mark_eV": -0.4}, "P 3p": {"electrons_per_atom": 1.0, "centre_eV": -8.01, "lower_mark_eV": -9.0, "upper_mark_eV": -5.3}, "O 2p": {"electrons_per_atom": 5.0, "centre_eV": -5.73, "lower_mark_eV": -9.2, "upper_mark_eV": -3.4}}, "shares_within_0.3_eV_of_the_valence_band_top_percent": {"Ti 3d": 82, "O 2p": 14, "P 3p": 1, "the rest": 3}, "shares_within_0.3_eV_of_the_conduction_band_bottom_percent": {"Ti 3d": 91, "O 2p": 7, "the rest": 2}, "shares_of_the_highest_filled_state_percent": {"Ti 3d": 80, "O 2p": 17, "the rest": 2}, "shares_of_the_lowest_empty_state_percent": {"Ti 3d": 91, "O 2p": 6, "the rest": 2}, "other_spins_edge_below_the_valence_band_top_eV": 2.93, "other_spins_edge_above_the_conduction_band_bottom_eV": 1.32, "top_and_bottom_have_opposite_spins": false}, "structure": {"cell": {"a": 14.497, "b": 8.703, "c": 8.419, "beta": 123.19}, "sites": [["Ti", "4c", 0.25, 0.25, 0], ["Ti", "8f", 0.1074, 0.2493, 0.1413], ["P", "4e", 0, 0.5427, 0.25], ["P", "8f", 0.1462, 0.1041, 0.5445], ["O", "8f", 0.0341, 0.146, 0.5053], ["O", "8f", 0.0565, 0.4454, 0.1784], ["O", "8f", 0.0914, 0.3506, 0.9047], ["O", "8f", 0.161, 0.1605, 0.3897], ["O", "8f", 0.167, 0.0715, 0.0595], ["O", "8f", 0.2315, 0.175, 0.7424]], "relaxed_in": "r²SCAN+U (U = 1.4 eV on Ti)", "starting_structure": "a calculated one from the Materials Project"}, "ground_state": {"method": "r²SCAN+U", "program": "our DFT code", "energy_above_hull_meV_per_atom": 49, "magnetic_order": "ferromagnetic", "kind_of_order_is_decided_in_this_method": false}, "notes_on_the_results": {"notes": ["The remaining notes are on the crystal's structure and ground state.", "The crystal's relaxation began in space group R-3c with 36 atoms in the primitive cell, and didn't keep that symmetry.", "The crystal lies 49 meV per atom above another structure of this formula, a measured one (COD 8103856) in space group Cmcm.", "The magnetic order is undecided, since the lowest states are too close to rank with confidence.", "The electrons with a U may settle in several states, and this is the lowest that a search found in this cell."]}, "run_times": {"this_property": ["Our DFT code, r²SCAN+U single point with density of states (36 atoms, 4×4×4 k-mesh, 8×8×8 k-mesh for the density of states, spin-polarised): 5.1 min on 16 vCPUs (Intel Xeon)."]}}